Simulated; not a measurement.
{"formula": "C22H32N6O6", "space_group": "P-1", "property": "orbital make-up of the electronic states", "method": {"name": "r²SCAN+rVV10, with Löwdin's projections of the states", "program": "our DFT code", "known_error": "In our tests on 61 crystals, our DFT code and VASP agreed within 0.05 eV on a centre and 1 point on a share nine times in ten, but another choice of orbitals often changes a share by 10 to 60% of itself, and typically moves a centre by 0.1 eV, or by 0.3 for an early metal's d and 0.7 for a metal's p."}, "notes": ["Our DFT code projects the states on free atoms' orbitals, made orthogonal by Löwdin's method, and our own script averages over energy, so counts and shares are approximate.", "A shell's centre is the mean energy of the middle 80% of its filled states, over all its element's atoms, and its marks are the means around their 10% and 90% points. Its count includes its share of the bonds, so a formally empty shell has one too.", "What a shell has below the lowest energy that is counted, as in the 2s bands of N, O and F, is left out, so its count can be short.", "Energies are from the valence-band top, and states are counted down to −12 eV. A shell may have gaps between its marks, so its centre is a mean and needn't be a level. Weight in a distant band can pull a mark far out, and the centre too.", "The shares of the highest filled and the lowest empty state are means over any states that are degenerate with them. Those within 0.3 eV can differ, since a flatter band nearby can outweigh that state.", "The rest of the states lies in shells that aren't named, such as most elements' outer s, or in no orbital, as between the atoms.", "The remaining notes are on the crystal's structure and ground state.", "In a crystal of molecules, the gap in r²SCAN+rVV10 was typically 35 to 45% narrower than by G₀W₀ in our tests."], "values": {"filled_shells": {"C 2p": {"electrons_per_atom": 2.8, "centre_eV": -4.55, "lower_mark_eV": -9.2, "upper_mark_eV": -1.3}, "H 1s": {"electrons_per_atom": 0.7, "centre_eV": -5.09, "lower_mark_eV": -9.5, "upper_mark_eV": -1.6}, "O 2p": {"electrons_per_atom": 4.7, "centre_eV": -3.12, "lower_mark_eV": -7.3, "upper_mark_eV": -0.5}, "N 2p": {"electrons_per_atom": 3.7, "centre_eV": -4.65, "lower_mark_eV": -9.7, "upper_mark_eV": -0.5}}, "shares_within_0.3_eV_of_the_valence_band_top_percent": {"N 2p": 63, "O 2p": 22, "C 2p": 7, "H 1s": 2, "the rest": 5}, "shares_within_0.3_eV_of_the_conduction_band_bottom_percent": {"C 2p": 61, "N 2p": 26, "O 2p": 8, "H 1s": 1, "the rest": 4}, "shares_of_the_highest_filled_state_percent": {"N 2p": 63, "O 2p": 21, "C 2p": 10, "H 1s": 2, "the rest": 5}, "shares_of_the_lowest_empty_state_percent": {"C 2p": 62, "N 2p": 25, "O 2p": 9, "H 1s": 1, "the rest": 4}}, "structure": {"cell": {"a": 6.649, "b": 7.024, "c": 12.278, "alpha": 105.99, "beta": 94.53, "gamma": 96.74}, "sites": [["C", "2i", 0.0435, 0.1464, 0.1675], ["C", "2i", 0.2073, 0.0469, 0.1065], ["C", "2i", 0.2098, 0.828, 0.1001], ["C", "2i", 0.2585, 0.3111, 0.7226], ["C", "2i", 0.2733, 0.7739, 0.4254], ["C", "2i", 0.3912, 0.753, 0.0414], ["C", "2i", 0.3846, 0.611, 0.6946], ["C", "2i", 0.4047, 0.5324, 0.0261], ["C", "2i", 0.416, 0.2207, 0.6727], ["C", "2i", 0.4373, 0.6684, 0.3688], ["C", "2i", 0.4538, 0.4678, 0.3571], ["H", "2i", 0.0409, 0.827, 0.615], ["H", "2i", 0.0667, 0.6029, 0.7898], ["H", "2i", 0.0706, 0.1622, 0.5059], ["H", "2i", 0.0677, 0.7375, 0.0534], ["H", "2i", 0.1529, 0.5192, 0.468], ["H", "2i", 0.1423, 0.2275, 0.7554], ["H", "2i", 0.1967, 0.0689, 0.0214], ["H", "2i", 0.2184, 0.8108, 0.1863], ["H", "2i", 0.2685, 0.4412, 0.9721], ["H", "2i", 0.3527, 0.1367, 0.1488], ["H", "2i", 0.345, 0.3702, 0.3859], ["H", "2i", 0.365, 0.7664, 0.7068], ["H", "2i", 0.3841, 0.7807, 0.9575], ["H", "2i", 0.4002, 0.5008, 0.1085], ["H", "2i", 0.4261, 0.0651, 0.6651], ["H", "2i", 0.4674, 0.1566, 0.9098], ["O", "2i", 0.0535, 0.3357, 0.1703], ["O", "2i", 0.0863, 0.9383, 0.789], ["O", "2i", 0.2545, 0.946, 0.4247], ["N", "2i", 0.0109, 0.2569, 0.4669], ["N", "2i", 0.1533, 0.6688, 0.4782], ["N", "2i", 0.2431, 0.5032, 0.733]], "relaxed_in": "r²SCAN+rVV10", "starting_structure": "a measured one from the Crystallography Open Database"}, "ground_state": {"method": "r²SCAN+rVV10", "program": "our DFT code", "energy_above_hull_meV_per_atom": 169, "magnetic_order": "none"}, "notes_on_the_results": {"notes": ["The remaining notes are on the crystal's structure and ground state.", "Its volume ends 7% smaller than in the measured structure from which it began. The calculation leaves out thermal and zero-point expansion."]}, "run_times": {"this_property": ["Our DFT code, r²SCAN+rVV10 single point with density of states (66 atoms, 48 k-points, 405-point k-mesh for the density of states): 1.9 min on 16 vCPUs (AMD EPYC)."]}}